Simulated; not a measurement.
{"formula": "YScO3", "space_group": "R-3", "property": "dielectric response", "method": {"name": "r²SCAN perturbation theory, at 0 K", "program": "dft", "known_error": "In our tests against measurements, in r²SCAN, electronic permittivities under 5, in transition metals' compounds, were typically 10% off (4 crystals), and static ones under 20 were 4% off (85, mostly measured at room temperature)."}, "notes": ["The indices and the reflectance, at normal incidence, hold well below the gap and above the vibrations, and the polarisability is by Clausius and Mossotti's relation. A single permittivity is a mean over directions, and the single index and the reflectance follow from the mean electronic permittivity. The principal indices are listed lowest first, and the birefringence is their spread.", "Tensors have x along a and y in the plane of a and b, and a Born tensor is that of the atom at its site's listed position, with a row for each direction of the field.", "The listed frequencies are harmonic, at Γ and transverse, with each degenerate set given once. Stability away from Γ wasn't calculated.", "The remaining notes are on the crystal's structure and ground state.", "The gap in r²SCAN is typically 20 to 30% too narrow, by our tests."], "caution": "The crystal's structure or ground state is in some doubt; see the notes after the results.", "structure": {"cell": {"a": 5.542, "c": 14.709}, "sites": [["Y", "6c", 0, 0, 0.1376], ["Sc", "6c", 0, 0, 0.3521], ["O", "18f", 0.0211, 0.3056, 0.253]], "relaxed_in": "r²SCAN", "starting_structure": "a calculated one from the Open Quantum Materials Database"}, "values": {"static_permittivity": 17.2, "electronic_permittivity": 4.12, "ionic_permittivity": 13.1, "refractive_index": 2.03, "principal_refractive_indices": [1.987, 2.051, 2.051], "birefringence": 0.064, "reflectance_below_the_gap": 0.116, "electronic_polarisability_Å3_per_formula_unit": 7.94, "static_permittivity_tensor": [[17.4, 0, 0], [0, 17.4, 0], [0, 0, 16.7]], "electronic_permittivity_tensor": [[4.21, 0, 0], [0, 4.21, 0], [0, 0, 3.95]], "born_charges_e": [{"site": "Y", "mean": 3.89, "tensor": [[3.97, 0.04, 0], [-0.04, 3.97, 0], [0, 0, 3.74]]}, {"site": "Sc", "mean": 3.75, "tensor": [[3.93, -0.05, 0], [0.05, 3.93, 0], [0, 0, 3.4]]}, {"site": "O", "mean": -2.55, "tensor": [[-2.48, 0.08, -0.51], [0.08, -2.78, -0.34], [-0.59, -0.35, -2.38]]}], "infrared_active_frequencies_cm-1": [219, 247, 304, 365, 385, 429, 465, 573], "permittivity_that_each_adds": [0.84, 2.95, 5.3, 0.58, 2.45, 0.73, 0.2, 0.01], "other_optical_frequencies_cm-1": [168, 220, 253, 280, 318, 341, 407, 448, 505, 620], "highest_polar_longitudinal_frequency_cm-1": 676}, "measured": ["Measured on YScO3 (amorphous): static permittivity 17 (film)."], "ground_state": {"method": "r²SCAN", "program": "dft", "energy_above_hull_meV_per_atom": 61, "magnetic_order": "none"}, "notes_on_the_results": {"notes": ["Of the 13.1 that the ions add to the mean permittivity, 5.30 comes from the vibration at 304 cm⁻¹ (kinetic energy 70% O and 29% Sc), 2.95 from that at 247 cm⁻¹ (60% O and 38% Y) and 2.45 from that at 385 cm⁻¹ (91% O). The lowest vibration that adds 0.1 or more is at 219 cm⁻¹ (46% Y, 38% Sc and 16% O), and adds 0.84. The polar vibrations' mean frequency, weighted by what each adds and taken over inverse squares, is 296 cm⁻¹.", "The lowest optical vibration's kinetic energy is 86% Y and 13% Sc, and the highest one's 100% O.", "The structure's symmetry forbids piezoelectricity.", "The remaining notes are on the crystal's structure and ground state.", "Another structure of this formula, one from the Materials Project in space group Pnma, lies 46 meV per atom below the crystal."]}, "run_times": {"this_property": ["r²SCAN DFPT Γ-point phonons, permittivity and Born charges with their ground state (10 atoms, 4×4×4 k-mesh, further k-points of its own for the field's response): 12 s on 16 vCPUs (AMD EPYC)."]}}